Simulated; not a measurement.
{"formula": "BP", "space_group": "F-43m", "property": "a dopant's or impurity's charge states, levels and formation energy", "of": {"defect": "interstitial Mn"}, "series": ["Guests between the atoms in BP (F-43m)", "Mn between the atoms in different crystals"], "results": {"r²SCAN": {"method": {"name": "r²SCAN supercell at one k-point, searched from several starting structures in PBEsol, corrected for its size, and set against HSE06's band edges, with the energies of the states that are stable or nearly so from a larger supercell of 128 atoms at four k-points", "program": "VASP 6.6.1 for the supercells and the alignment of the band edges, and our DFT code for the host's permittivities, gap in HSE06 and competing phases, with our own scripts for the search, the relaxations and the size correction", "known_error": "As it's run here, against 10 measured levels of interstitials (all in Si or Ge), this method was 0.08 eV off on average, or 7% of the gap (18% at worst), where guessing mid-gap is 27% off. Any that it didn't find in the gap (2) count as at its edge. That passed our mark. The tests of the method as it's run here weren't blind: the calculation, and our rules for which values count, were refined after results on those cases had been seen, though nothing was fitted to them. Formation energies were checked only for 8 interstitial 3d metals in Si, and were 0.43 eV (16%) from measured ones on average, and mostly too low.", "formation_energies": "They are VASP's, all lowered by 0.06 eV, which is our DFT code's difference from it on single points at a charge of 0, each with its own elements. That is because VASP's PAW files here are lighter."}, "values": {"host_band_gap_in_HSE06_eV": 1.96, "stable_charges": [2, 1, 0, -1], "transition_levels": [{"charges": "+2/+1", "above_valence_band_eV": 0.16, "below_conduction_band_eV": 1.8}, {"charges": "+1/0", "above_valence_band_eV": 0.84, "below_conduction_band_eV": 1.12}, {"charges": "0/-1", "above_valence_band_eV": 1.5, "below_conduction_band_eV": 0.46}], "formation_energy_with_fermi_level_at_valence_band_top_eV": {"+2": 3.42, "+1": 3.58, "0": 4.42, "-1": 5.92, "-2": 8.84}, "formation_energy_with_fermi_level_in_mid_gap_eV": 4.42, "growth_for_these_energies": {"favours_the_defect": "most", "chemical_potentials_from_elements_at_0_K_eV": {"Mn": -0.68}, "in_equilibrium_with": ["solid MnB from the Materials Project", "solid Mn₂P (structure by analogy)"]}, "unpaired_electrons": {"+2": 5, "+1": null, "0": null, "-1": 2}}, "bader_charges": {"method": "Bader's partition of r²SCAN's density in our DFT code, on VASP's structures and spins, in units of e. They are usually much smaller than formal charges.", "by_the_cell's_charge": {"+2": {"guest": 0.93, "nearest_neighbours": [{"element": "B", "count": 4, "mean_charge": 0.26, "in_the_perfect_crystal": 0.67}, {"element": "P", "count": 6, "mean_charge": -0.7, "in_the_perfect_crystal": -0.67}]}, "+1": {"guest": 0.59, "nearest_neighbours": [{"element": "B", "count": 4, "mean_charge": 0.41, "in_the_perfect_crystal": 0.67}, {"element": "P", "count": 6, "mean_charge": -0.72, "in_the_perfect_crystal": -0.67}]}, "0": {"guest": 0.58, "nearest_neighbours": [{"element": "B", "count": 4, "mean_charge": 0.37, "in_the_perfect_crystal": 0.67}, {"element": "P", "count": 6, "mean_charge": -0.68, "in_the_perfect_crystal": -0.67}]}, "−1": {"guest": 0.45, "nearest_neighbours": [{"element": "B", "count": 4, "mean_charge": 0.43, "in_the_perfect_crystal": 0.67}, {"element": "P", "count": 6, "mean_charge": -0.66, "in_the_perfect_crystal": -0.67}]}}}, "second_code": {"method": "Our DFT code repeated the stable states in r²SCAN as single points on VASP's structures and spins, with its own PAW files and its own energies of the elements. It then searched each for a lower electronic state, with the spin free and the atoms held. The structures, the band edges, any change in a larger supercell and any hydrogen-like estimate are taken from the first calculation, so those aren't checked.", "levels_above_valence_band": {"(+2/+1)": {"VASP_eV": 0.16, "dft_eV": 0.16, "difference_as_percent_of_the_gap": -0.4}, "(+1/0)": {"VASP_eV": 0.84, "dft_eV": 0.81, "difference_as_percent_of_the_gap": -1.5}, "(0/−1)": {"VASP_eV": 1.5, "dft_eV": 1.47, "difference_as_percent_of_the_gap": -1.4}}, "formation_energy_from_the_elements_in_mid_gap": {"VASP_eV": 3.8, "dft_eV": 3.75, "difference_as_percent": -1.5}, "search_by_charge": {"+2": "It found no state more than 0.05 eV lower.", "+1": "It found no state more than 0.05 eV lower.", "0": "It found no state more than 0.05 eV lower.", "−1": "It found no state more than 0.05 eV lower."}}}, "HSE06": {"method": {"name": "HSE06 supercell at one k-point, with the atoms relaxed from where r²SCAN left them after a search in PBEsol, and corrected for its size, with r²SCAN's changes of energy in a larger supercell of 128 atoms at four k-points", "program": "Our DFT code, after the semilocal runs in VASP 6.6.1, with our own scripts for the search, the relaxations and the size correction", "known_error": "As it's run here, against 9 measured levels of interstitials (all in Si or Ge), this method was 0.13 eV off on average, or 12% of the gap (28% at worst), where guessing mid-gap is 26% off. Any that it didn't find in the gap (2) count as at its edge. That missed our pass mark, since it lacked over a fifth of the levels. It gave no value for 1 more. The tests of the method as it's run here weren't blind: the calculation, and our rules for which values count, were refined after results on those cases had been seen, though nothing was fitted to them."}, "values": {"host_band_gap_eV": 1.96, "stable_charges": [2, 1, 0, -1], "transition_levels": [{"charges": "+2/+1", "above_valence_band_eV": 0.23, "below_conduction_band_eV": 1.73}, {"charges": "+1/0", "above_valence_band_eV": 1.0, "below_conduction_band_eV": 0.96}, {"charges": "0/-1", "above_valence_band_eV": 1.72, "below_conduction_band_eV": 0.24}], "capture_of_a_carrier": {"charge_before": 0, "captures": "hole", "zero_phonon_line_eV": 1.0, "relaxation_energy_eV": 0.07, "mean_phonon_energy_meV": null, "huang_rhys_factor": null, "classical_barrier_to_nonradiative_capture_eV": null, "emission_peak_if_radiative_eV": 0.93, "emission_width_at_300_K_eV": 0.14}}}, "DD-RSH-CAM": {"method": {"name": "DD-RSH-CAM supercell at one k-point, with the atoms relaxed from where r²SCAN left them after a search in PBEsol, and corrected for its size, with r²SCAN's changes of energy in a larger supercell of 128 atoms at four k-points", "program": "Our DFT code, after the semilocal runs in VASP 6.6.1, with our own scripts for the search, the relaxations and the size correction", "known_error": "As it's run here, against 9 measured levels of interstitials (all in Si or Ge), this method was 0.23 eV off on average, or 20% of the gap (54% at worst), and mostly too high, where guessing mid-gap is 26% off. Any that it didn't find in the gap (2) count as at its edge. That missed our pass mark, since it lacked over a fifth of the levels. It gave no value for 1 more. The tests of the method as it's run here weren't blind: the calculation, and our rules for which values count, were refined after results on those cases had been seen, though nothing was fitted to them."}, "values": {"host_band_gap_eV": 1.95, "stable_charges": [2, 1, 0], "transition_levels": [{"charges": "+2/+1", "above_valence_band_eV": 0.69, "below_conduction_band_eV": 1.26}, {"charges": "+1/0", "above_valence_band_eV": 1.34, "below_conduction_band_eV": 0.61}]}}}, "formation_energy_from_the_elements_in_mid_gap": {"about": "The guest comes from its element at 0 K, and any atom that it replaces returns to its own, so no compound limits their chemical potentials. The Fermi level is in the middle of HSE06's gap, and each method has its own lowest charge there. The elements have r²SCAN's structures and magnetic orders in each method, but for weak moments and moves worth under 0.05 eV, and any change that r²SCAN found in a larger supercell is added in each. Unless it's noted otherwise, the r²SCAN and rev-vdW-DF2 values are VASP's, shifted by our DFT code's difference from it on single points in r²SCAN. The HSE06 value comes from the same code and supercells as its levels, with no dispersion forces. The rev-vdW-DF2 value comes from single points in VASP on r²SCAN's structures and spins, at each charge within 0.5 eV of the lowest in r²SCAN. HSE06's and rev-vdW-DF2's formation energies haven't been checked against measurements. The charge in mid-gap is 0 in r²SCAN, +1 in HSE06, +1 in rev-vdW-DF2. HSE06's value rests on elemental Mn, and a hybrid is poorly suited to a magnetic metal.", "r²SCAN": {"program": "VASP, shifted towards our DFT code", "charge": 0, "energy_eV": 3.75}, "HSE06": {"program": "our DFT code", "charge": 1, "energy_eV": 4.0, "by_charge_with_fermi_level_at_valence_band_top_eV": {"+2": 2.79, "+1": 3.02, "0": 4.02, "−1": 5.74}}, "rev-vdW-DF2": {"program": "VASP, shifted towards our DFT code", "charge": 1, "energy_eV": 3.54}, "agreement": {"on_the_sign": "they agree", "spread_eV": 0.46, "spread_as_percent_of_the_mean_size": 12}}, "explaining_quantities": {"about": "These are for the first supercell, and the charges that came out stable, except those whose energy is only an estimate. Each functional relaxes from the last one's structure, and stops once it's predicted to gain under 8 meV more (16 in r²SCAN, after its first step), so distances may be a few hundredths of an Å off its own minimum, or still the last one's. One k-point can split bonds that should be equal, by as much as 6% for a soft centre in a narrow gap, and so a splitting of that size doesn't show a real distortion. A guest's move off its site may be false too. Orbitals are Kohn–Sham ones at the supercell's one k-point, which misses the band edges, and count from that functional's own valence-band top with no correction for the cell's charge, so they aren't transition levels. The nearest atoms needn't all be bonded.", "host_band_edges_on_r²SCAN's_structure_with_the_mean_potentials_aligned": {"r²SCAN": {"valence_band_top_eV": 0.0, "conduction_band_bottom_eV": 1.44}, "HSE06": {"valence_band_top_eV": -0.38, "conduction_band_bottom_eV": 1.58}}, "host_static_permittivity_in_r²SCAN_principal_values": [8.8, 8.8, 8.8], "r²SCAN": {"moments_and_shares": "within VASP's atomic spheres", "by_charge": {"+2": {"nearest_atoms_Å": {"B": [2.05, 2.05, 2.07, 2.07], "P": [2.36, 2.37, 2.37, 2.38, 2.38, 2.39]}, "largest_move_of_a_host_atom_Å": 0.12, "the_cell's_moment_μB": 5, "moment_on_the_guest_μB": 3.35, "highest_filled_orbital": {"eV": -0.24, "percent_on_the_guest": 16}, "lowest_empty_orbital": {"eV": 0.44, "percent_on_the_guest": 65}}, "+1": {"is_settled": false, "no_atom_moved_in_this_functional": true, "nearest_atoms_Å": {"B": [2.02, 2.02, 2.05, 2.06], "P": [2.33, 2.33, 2.34, 2.34, 2.34, 2.36]}, "largest_move_of_a_host_atom_Å": 0.08, "the_cell's_moment_μB": 0, "highest_filled_orbital": {"eV": -0.05, "percent_on_the_guest": 41}, "lowest_empty_orbital": {"eV": 0.88, "percent_on_the_guest": 68}}, "0": {"is_settled": false, "no_atom_moved_in_this_functional": true, "nearest_atoms_Å": {"B": [2.02, 2.02, 2.07, 2.07], "P": [2.28, 2.34, 2.34, 2.34, 2.34, 2.37]}, "largest_move_of_a_host_atom_Å": 0.12, "the_cell's_moment_μB": 3, "moment_on_the_guest_μB": 2.2, "highest_filled_orbital": {"eV": 0.54, "percent_on_the_guest": 58}, "lowest_empty_orbital": {"eV": 1.16, "percent_on_the_guest": 56}}, "-1": {"no_atom_moved_in_this_functional": true, "nearest_atoms_Å": {"B": [2.03, 2.03, 2.06, 2.06], "P": [2.31, 2.31, 2.32, 2.32, 2.32, 2.33]}, "largest_move_of_a_host_atom_Å": 0.09, "the_cell's_moment_μB": 2, "moment_on_the_guest_μB": 1.54, "highest_filled_orbital": {"eV": 0.85, "percent_on_the_guest": 62}, "lowest_empty_orbital": {"eV": 2.02, "percent_on_the_guest": 36}}}}, "HSE06": {"moments_and_shares": "Hirshfeld's and Voronoi's, in our DFT code", "by_charge": {"+2": {"nearest_atoms_Å": {"B": [2.06, 2.06, 2.08, 2.08], "P": [2.37, 2.38, 2.38, 2.38, 2.38, 2.39]}, "largest_move_of_a_host_atom_Å": 0.12, "the_cell's_moment_μB": 5, "moment_on_the_guest_μB": 3.5, "highest_filled_orbital": {"eV": -0.4, "percent_on_the_guest": 5}, "lowest_empty_orbital": {"eV": 1.29, "percent_on_the_guest": 35}}, "+1": {"nearest_atoms_Å": {"B": [2.04, 2.04, 2.07, 2.07], "P": [2.33, 2.36, 2.36, 2.36, 2.36, 2.4]}, "largest_move_of_a_host_atom_Å": 0.12, "the_cell's_moment_μB": 4, "moment_on_the_guest_μB": 2.91, "highest_filled_orbital": {"eV": 0.23, "percent_on_the_guest": 42}, "lowest_empty_orbital": {"eV": 1.59, "percent_on_the_guest": 27}}, "0": {"nearest_atoms_Å": {"B": [2.01, 2.01, 2.08, 2.08], "P": [2.29, 2.35, 2.35, 2.35, 2.35, 2.38]}, "largest_move_of_a_host_atom_Å": 0.12, "the_cell's_moment_μB": 3, "moment_on_the_guest_μB": 2.37, "highest_filled_orbital": {"eV": 0.72, "percent_on_the_guest": 34}, "lowest_empty_orbital": {"eV": 2.07, "percent_on_the_guest": 24}}, "-1": {"nearest_atoms_Å": {"B": [2.01, 2.01, 2.05, 2.05], "P": [2.32, 2.33, 2.33, 2.33, 2.33, 2.34]}, "largest_move_of_a_host_atom_Å": 0.08, "the_cell's_moment_μB": 2, "moment_on_the_guest_μB": 1.78, "highest_filled_orbital": {"eV": 1.04, "percent_on_the_guest": 35}, "lowest_empty_orbital": {"eV": 2.64, "percent_on_the_guest": 5}}}}, "DD-RSH-CAM": {"moments_and_shares": "Hirshfeld's and Voronoi's, in our DFT code", "by_charge": {"+2": {"nearest_atoms_Å": {"B": [2.07, 2.07, 2.09, 2.09], "P": [2.39, 2.39, 2.39, 2.39, 2.39, 2.39]}, "largest_move_of_a_host_atom_Å": 0.13, "the_cell's_moment_μB": 5, "moment_on_the_guest_μB": 3.81, "highest_filled_orbital": {"eV": -0.43, "percent_on_the_guest": 2}, "lowest_empty_orbital": {"eV": 1.7, "percent_on_the_guest": 22}}, "+1": {"nearest_atoms_Å": {"B": [2.0, 2.07, 2.09, 2.1], "P": [2.35, 2.37, 2.37, 2.37, 2.37, 2.39]}, "largest_move_of_a_host_atom_Å": 0.14, "the_cell's_moment_μB": 4, "moment_on_the_guest_μB": 3.38, "highest_filled_orbital": {"eV": 0.7, "percent_on_the_guest": 31}, "lowest_empty_orbital": {"eV": 1.97, "percent_on_the_guest": 18}}, "0": {"nearest_atoms_Å": {"B": [2.02, 2.02, 2.09, 2.09], "P": [2.32, 2.36, 2.36, 2.36, 2.36, 2.38]}, "largest_move_of_a_host_atom_Å": 0.12, "the_cell's_moment_μB": 3, "moment_on_the_guest_μB": 3.05, "highest_filled_orbital": {"eV": 1.12, "percent_on_the_guest": 23}, "lowest_empty_orbital": {"eV": 2.26, "percent_on_the_guest": 16}}}}}, "structure": {"host": {"relaxed_in": "r²SCAN", "relaxed_by": "our DFT code", "cell": {"a": 4.536}, "sites": [["B", "4a", 0, 0, 0], ["P", "4c", 0.25, 0.25, 0.25]], "starting_structure": "a measured one from the Crystallography Open Database"}, "defect_in_r²SCAN": {"supercell_vectors_Å": [[-6.804, 0.0, 6.804], [0.0, 6.804, 6.804], [-6.804, 6.804, 0.0]], "the_16_nearest_atoms_from_the_guest_by_charge_Å": {"+2": [["B", -1.19, -1.19, 1.17], ["B", 1.19, 1.19, 1.17], ["B", -1.19, 1.19, -1.21], ["B", 1.19, -1.19, -1.21], ["P", 0.0, 0.0, 2.36], ["P", -2.37, 0.01, -0.02], ["P", 2.37, -0.01, -0.02], ["P", 0.01, -2.38, -0.02], ["P", -0.01, 2.38, -0.02], ["P", 0.0, 0.0, -2.39], ["B", 1.15, -1.15, 3.41], ["B", -1.15, 1.15, 3.41], ["B", 3.42, -1.15, 1.14], ["B", -3.42, 1.15, 1.14], ["B", 1.15, -3.42, 1.14], ["B", 3.42, 1.15, -1.16]], "+1, not settled": [["B", -1.16, 1.17, -1.16], ["B", 1.17, -1.18, -1.16], ["B", 1.18, 1.18, 1.19], ["B", -1.18, -1.18, 1.2], ["P", 0.0, 0.0, -2.33], ["P", -2.33, -0.01, 0.02], ["P", 2.34, 0.0, 0.01], ["P", -0.01, -2.34, 0.01], ["P", 0.01, 2.34, 0.02], ["P", -0.01, 0.0, 2.36], ["B", 1.15, 1.15, -3.39], ["B", -1.15, -1.15, -3.39], ["B", -3.41, -1.15, -1.13], ["B", 3.41, 1.15, -1.13], ["B", 1.15, 3.41, -1.13], ["B", -1.15, -3.41, -1.13]], "0, not settled": [["B", 1.16, -1.15, -1.19], ["B", -1.16, 1.15, -1.19], ["B", -1.21, -1.21, 1.16], ["B", 1.21, 1.21, 1.16], ["P", 0.0, 0.0, 2.28], ["P", -2.34, -0.02, -0.01], ["P", 2.34, 0.02, -0.01], ["P", -0.03, -2.34, -0.01], ["P", 0.03, 2.34, -0.01], ["P", 0.0, 0.0, -2.37], ["B", 1.14, -1.13, 3.39], ["B", -1.14, 1.13, 3.39], ["B", 1.14, -3.41, 1.13], ["B", -3.41, 1.14, 1.13], ["B", -1.14, 3.41, 1.13], ["B", 3.41, -1.14, 1.13]], "-1": [["B", 1.17, -1.18, -1.15], ["B", -1.18, 1.18, -1.15], ["B", 1.18, 1.18, 1.21], ["B", -1.18, -1.18, 1.22], ["P", 0.0, 0.0, -2.31], ["P", 2.31, 0.0, 0.0], ["P", -2.32, 0.0, 0.0], ["P", 0.0, 2.32, 0.0], ["P", -0.01, -2.32, 0.0], ["P", 0.0, 0.0, 2.33], ["B", 1.14, 1.14, -3.39], ["B", -1.14, -1.14, -3.39], ["B", 3.4, 1.14, -1.12], ["B", -3.41, -1.14, -1.12], ["B", 1.14, 3.41, -1.12], ["B", -1.14, -3.41, -1.12]]}}}, "notes": {"on all the methods": ["Charges from +3 to −3 were calculated, in a supercell of 54 atoms whose images lie 9.6 Å apart. There, at one mean-value k-point, away from Γ, VASP relaxed 127 defect structures with PBEsol, and then, with r²SCAN, the best at each charge that the defect held. A relaxation stops, often at its first step in the second functional, once it is predicted to gain under 4 meV more in the first or 8 meV in the second (16 after its first step), and that gain is counted. One that runs out of steps may have up to 50 meV left. The size correction (after Kumagai and Oba) uses a static permittivity of 8.8. Of the structures in PBEsol, 88 began from random places, at charges of +2, +1, 0 and −1. An earlier best structure at each such charge was also relaxed further in PBEsol, towards a tolerance of 0.2 meV. Where PBEsol left other forms near the best there, the lowest few were relaxed in r²SCAN too. That stage found no clearly lower state that is counted. That gave a lower state, in the first supercell by 0.71 eV at +3 (from 2 to 4 μB).", "Only its likeliest places and some random ones were calculated, so a lower one may have been missed.", "A guest that takes a host atom's site, and leaves that atom between the others, can count as this defect too, but the search often misses such forms. The values aren't compared with those of the two as separate defects, which may cost less.", "Only the nearest neighbours are listed, so longer bonds may be left out.", "Every value leaves out spin–orbit coupling, which in r²SCAN hardly changes the host's gap.", "The host was relaxed with its symmetry kept. On a coarser k-mesh that both codes took, VASP's gap with the supercell's PAW files differs from our DFT code's in HSE06 by −0.009 eV (−0.5%), and in DD-RSH-CAM by +0.012 eV (+0.6%).", "DD-RSH-CAM's share of exact exchange comes from the electronic permittivity in r²SCAN, and wasn't made self-consistent. Fitted to the screening in the random-phase approximation on r²SCAN's bands, its inverse range is 1.42 Å⁻¹.", "The search can still miss a lower structure. In 91 settled defects of a random sample, twelve further random starting structures at each charge that they held lowered the least energy at some Fermi level by over 0.1 eV in 11, in r²SCAN's first supercell. The median of those falls was 0.4 eV (17% of the gap), and the largest 1.9 eV. Counting unstable charges too, 27 of 424 states fell by over 0.1 eV. This record's search had one more round than was tested there, and how often that still misses a structure wasn't measured.", "To scale any error here, 0.1 eV is 5.1% of this crystal's gap in HSE06. The tests and other runs of ours that the methods' notes cite mostly used earlier builds of the programs."], "on r²SCAN": ["At a charge of +1, HSE06's search found another spin lower, by up to 0.37 eV. That may not have been run or counted in r²SCAN, so its energy there may be too high, and a level wrong or missing.", "Aligned by the mean electrostatic potential, HSE06's valence-band top lies 0.38 eV below r²SCAN's, and its conduction-band bottom 0.14 eV above r²SCAN's, whose gap is 1.44 eV with the supercell's settings. Unless it is said below, a deep level stays put while those edges move, so its depth changes by that edge's shift.", "With r²SCAN, VASP also relaxed the states that are stable or nearly so in a larger supercell, of 128 atoms whose images lie 12.8 Å apart, and corrected them likewise. That changed their energies by −0.16 eV at +2, −0.07 eV at +1, −0.04 eV at 0 and −0.14 eV at −1. In that cell they and the perfect crystal were last relaxed with four k-points in place of one, which by itself changed their energies by up to 0.04 eV. The results include those changes, while the structures and the relaxation that follows a capture are the first cell's. Any other charge takes the change of the nearest one that was repeated. Counting from the valence-band top, the first cell alone gave (+2/+1) at 0.08 eV; (+1/0) at 0.81 eV; (0/−1) at 1.60 eV. A still larger cell might move (0/−1) by up to as much again, either way.", "At a charge of +2, with five unpaired electrons and 80% of the atoms' spin on one Mn, it has 4 B at 2.06 Å and 6 P at 2.38 Å. At a charge of +1, it has 4 B at 2.02 to 2.06 Å and 6 P at 2.33 to 2.36 Å. At a charge of 0, with three unpaired electrons and 81% of the atoms' spin on one Mn, it has 4 B at 2.02 to 2.07 Å and 6 P at 2.28 to 2.37 Å. At a charge of −1, with two unpaired electrons and 75% of the atoms' spin on one Mn, it has 4 B at 2.03 to 2.06 Å and 6 P at 2.32 Å.", "From its element at 0 K, whatever else that would form, it costs 0.68 eV less.", "At a charge of −1 the defect can capture a hole from the valence-band top, which frees 1.50 eV. By the forces that set off that motion, the phonons' mean energy is 56 meV, and so the Huang–Rhys factor is 2.2. That makes the band 0.20 eV wide at half its height in the cold, and 0.22 eV at 300 K. The two states' parabolas cross 3.9 eV up, which is the classical barrier to capture without light. Any error in HSE06's gap passes into these energies. Stiff modes rule the phonons' mean energy, so the Huang–Rhys factor is a lower bound. This isn't the light of a transition within Mn's own d or f shells, which wasn't calculated. In our tests of an earlier version of this method in GaN, emission peaks were 0.15 to 0.9 eV too low, or 4 to 26% of its gap. This capture's relaxation rests on one k-point in the first supercell, and has no usable check on more. ", "Where Mn has a partly filled d or f shell, its levels are less sure, since r²SCAN misplaces such a shell. The spin isn't settled, since in the first supercell, with four unpaired electrons the charge of +1 lies only about 0.01 eV higher than with none; and with one unpaired electron the charge of 0 lies only about 0.09 eV higher than with three. That near the valence-band top, and at so high a charge, (+2/+1) may not lie in the gap at all, given the error of the correction for the cell's size.", "With the Fermi level at the valence-band top, the formation energy is 4.47 eV at a charge of +3 and 12.25 eV at −3. By these runs those charges are never stable, and in a larger cell the defect may not keep them.", "The level (+2/+1) lies inside r²SCAN's own valence band, and would leave the gap if it moved with that edge to HSE06's.", "The chemical potentials rest on energies at 0 K in r²SCAN, by our DFT code, of the elements, the host and any competing phases, each relaxed within its symmetry and searched for lower magnetic states in small cells. Those phases were picked from lists of known and predicted crystals by earlier calculations and learned potentials' estimates, so one may have been missed. Unmeasured cells that seem to be only the host with a little of the guest weren't counted."], "on HSE06": ["Our DFT code then relaxed the perfect cell and eleven of the defect's structures in HSE06, on the same lattice. The perfect cell's atoms hardly moved. The valence-band top is the perfect cell's highest level, moved by HSE06's step from its k-point to the true top, and the gap of 2.0 eV is HSE06's by our DFT code.", "At each structure's end our DFT code searched for a lower electronic state, with the net spin free. The atoms were held in that search, so it can miss a state that is lower only once they have moved. At a charge of +3 it found a state 0.62 eV lower, with a net moment of 4.0 μB, which isn't counted, since a carrier is in a band or a wide orbital there, which gains too much by exchange with itself in so small a cell. At a charge of +1 the state that counts is that search's, with four unpaired electrons, and lies 0.37 eV below the state with no net spin from which the search began, which is part of its gain on relaxing.", "With r²SCAN, VASP also relaxed the states that are stable or nearly so in a larger supercell, of 128 atoms whose images lie 12.8 Å apart, and corrected them likewise. That changed their energies by −0.16 eV at +2, −0.07 eV at +1, −0.04 eV at 0 and −0.14 eV at −1. In that cell they and the perfect crystal were last relaxed with four k-points in place of one, which by itself changed their energies by up to 0.04 eV. HSE06 wasn't run in that cell, and its energies at those charges are given the same changes. A still larger cell might move a level by up to as much again, either way. Any other charge takes the change of the nearest one that was repeated.", "As the Fermi level rises through the gap, the defect's charge goes from +2 to +1, then 0, then −1. (+2/+1) lies 0.23 eV above the valence-band top and 1.73 eV below the conduction-band bottom. (+1/0) lies 1.00 eV above the valence-band top and 0.96 eV below the conduction-band bottom. (0/−1) lies 1.72 eV above the valence-band top and 0.24 eV below the conduction-band bottom.", "Counting from the valence-band top, the study from r²SCAN's energies, in the same gap, has (+2/+1) at 0.16 eV; (+1/0) at 0.84 eV; (0/−1) at 1.50 eV.", "At a charge of +2, with five unpaired electrons and 70% of the atoms' spin on one Mn, it has 4 B at 2.07 Å and 6 P at 2.38 Å. At a charge of +1, with four unpaired electrons and 73% of the atoms' spin on one Mn, it has 4 B at 2.04 to 2.07 Å and 6 P at 2.33 to 2.40 Å. At a charge of 0, with three unpaired electrons and 77% of the atoms' spin on one Mn, it has 4 B at 2.01 to 2.08 Å and 6 P at 2.29 to 2.38 Å. At a charge of −1, with two unpaired electrons and 80% of the atoms' spin on one Mn, it has 4 B at 2.01 to 2.05 Å and 6 P at 2.33 Å.", "In HSE06 some of the charge is in a band at a charge of −2, so that state is left out.", "The defect's own relaxation in HSE06 gained 0.03 eV at +3, 0.01 eV at +2, 0.38 eV at +1, 0.01 eV at 0, 0.01 eV at −1 and 0.01 eV at −3.", "At a charge of 0 the defect can capture a hole from the valence-band top, which frees 1.00 eV. The atoms then move, by 0.5 amu^½ Å in mass-weighted distance, and give 0.07 eV to phonons, so the emission peaks at 0.93 eV. They relax too little within the cell for the phonons' energy to be told from noise, but by a classical estimate the band is 0.14 eV wide at half its height at 300 K. As it came, that energy is 66 meV, for a Huang–Rhys factor of 1.1, which is only for information. The two states' parabolas cross 3.0 eV up, which is the classical barrier to capture without light. Any error in HSE06's gap passes into these energies. This isn't the light of a transition within Mn's own d or f shells, which wasn't calculated. With so little relaxation the barrier can't be told from noise either. This hybrid's light, as it's calculated here, wasn't checked against measurement. This capture's relaxation rests on one k-point in the first supercell, and has no usable check on more. ", "Where Mn has a partly filled d or f shell, its levels are less sure, since its starting structures and spins come from semilocal functionals, and a hybrid too can misplace such a shell. That near the valence-band top, and at so high a charge, (+2/+1) may not lie in the gap at all, given the error of the correction for the cell's size."], "on DD-RSH-CAM": ["Our DFT code then relaxed the perfect cell and eleven of the defect's structures in DD-RSH-CAM, on the same lattice. The perfect cell's atoms hardly moved. The valence-band top is the perfect cell's highest level, moved by DD-RSH-CAM's step from its k-point to the true top, and the gap of 2.0 eV is DD-RSH-CAM's by our DFT code. DD-RSH-CAM's share of exact exchange falls from 100% at short range to 11% at long range, which is the inverse of the crystal's electronic permittivity, and is half way between at 0.3 Å.", "At each structure's end our DFT code searched for a lower electronic state, with the net spin free. The atoms were held in that search, so it can miss a state that is lower only once they have moved. At a charge of +1 the state that counts is that search's, with four unpaired electrons, and lies 1.31 eV below the state with no net spin from which the search began, which is part of its gain on relaxing. At a charge of −3 it found a state 0.86 eV lower, with a net moment of 2.0 μB, which isn't counted, since a carrier is in a band or a wide orbital there, which gains too much by exchange with itself in so small a cell.", "With r²SCAN, VASP also relaxed the states that are stable or nearly so in a larger supercell, of 128 atoms whose images lie 12.8 Å apart, and corrected them likewise. That changed their energies by −0.16 eV at +2, −0.07 eV at +1, −0.04 eV at 0 and −0.14 eV at −1. In that cell they and the perfect crystal were last relaxed with four k-points in place of one, which by itself changed their energies by up to 0.04 eV. DD-RSH-CAM wasn't run in that cell, and its energies at those charges are given the same changes. A still larger cell might move a level by up to as much again, either way. Any other charge takes the change of the nearest one that was repeated.", "No negative state was found to be stable in the gap (though the crossing (0/−1) lies only 0.03 eV inside the conduction band).", "Counting from the valence-band top, the study from r²SCAN's energies, in HSE06's gap of 2.0 eV, has (+2/+1) at 0.16 eV; (+1/0) at 0.84 eV; (0/−1) at 1.50 eV. That puts (+2/+1) 1.80 eV, (+1/0) 1.12 eV and (0/−1) 0.46 eV below HSE06's conduction-band bottom.", "At a charge of +2, with five unpaired electrons and 76% of the atoms' spin on one Mn, it has 4 B at 2.08 Å and 6 P at 2.39 Å. At a charge of +1, with four unpaired electrons and 83% of the atoms' spin on one Mn, it has 4 B at 2.00 to 2.10 Å and 6 P at 2.35 to 2.39 Å. At a charge of 0, with three unpaired electrons and 87% of the atoms' spin on one Mn, it has 4 B at 2.02 to 2.09 Å and 6 P at 2.32 to 2.38 Å.", "In DD-RSH-CAM some of the charge is in a band at a charge of +3 and −2, so those are left out.", "The defect's own relaxation in DD-RSH-CAM gained 0.03 eV at +2, 1.33 eV at +1, 0.05 eV at 0, 0.06 eV at −1 and 0.01 eV at −3.", "By the forces that set off that motion, the phonons' mean energy is 62 meV, and so the Huang–Rhys factor is 1.9. That makes the band 0.20 eV wide at half its height in the cold, and 0.22 eV at 300 K. The two states' parabolas cross 2.8 eV up, which is the classical barrier to capture without light. Any error in DD-RSH-CAM's gap passes into these energies. Stiff modes rule the phonons' mean energy, so the Huang–Rhys factor is a lower bound. This isn't the light of a transition within Mn's own d or f shells, which wasn't calculated. This hybrid's light, as it's calculated here, wasn't checked against measurement. This capture's relaxation rests on one k-point in the first supercell, and has no usable check on more. ", "Where Mn has a partly filled d or f shell, its levels are less sure, since its starting structures and spins come from semilocal functionals, and a hybrid too can misplace such a shell."]}, "run_times": ["HSE06 single point, with a search for lower states, in our DFT code, 2 runs (54 to 55 atoms): 62 to 122 s each on 8 vCPUs (AMD EPYC, Intel Xeon).", "HSE06 relaxation, with a search for lower states, in our DFT code, 12 runs (54 to 55 atoms): 48 to 744 s each on 8 vCPUs (AMD EPYC, Intel Xeon).", "HSE06 band edges of the host in our DFT code (2 atoms): 5 s on 16 vCPUs (AMD EPYC).", "DD-RSH-CAM single point, with a search for lower states, in our DFT code, 2 runs (54 to 55 atoms): 201 to 652 s each on 8 vCPUs (Intel Xeon).", "DD-RSH-CAM relaxation, with a search for lower states, in our DFT code, 12 runs (54 to 55 atoms): 33 to 712 s each on 8 vCPUs (AMD EPYC, Intel Xeon).", "DD-RSH-CAM band edges of the host in our DFT code (2 atoms): 6 s on 16 vCPUs (AMD EPYC).", "HSE06 single point of a reference in our DFT code (29 atoms): 716 s on 8 vCPUs (AMD EPYC).", "r²SCAN single point, with a search for lower states, in our DFT code, 5 runs (54 to 55 atoms): 30 to 339 s each on 8 vCPUs (AMD EPYC, Intel Xeon).", "r²SCAN single point of a reference in our DFT code (29 atoms): 75 s on 8 vCPUs (AMD EPYC)."]}